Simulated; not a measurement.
{"formula": "Ti7Ga3", "space_group": "C2/m", "property": "altermagnetism and spin splitting", "method": {"name": "r²SCAN", "program": "dft", "known_error": "Its classing of a given order agreed with a second analysis for all 137 antiferromagnets in our tests, so it is as sure as the calculated order and structure."}, "notes": ["The remaining notes are on the crystal's structure and ground state.", "r²SCAN can give a metal moments that are too large, or that the real one lacks, and can choose the wrong order."], "caution": "The crystal's structure or ground state is in some doubt; see the notes after the results.", "structure": {"cell": {"a": 14.693, "b": 4.034, "c": 5.683, "beta": 104.25}, "sites": [["Ti", "2a", 0, 0, 0], ["Ti", "4i", 0.2045, 0, 0.6084], ["Ti", "4i", 0.3875, 0, 0.1905], ["Ti", "4i", 0.4139, 0, 0.7014], ["Ga", "2c", 0, 0, 0.5], ["Ga", "4i", 0.1917, 0, 0.1167]], "relaxed_in": "r²SCAN", "starting_structure": "a calculated one from the Alexandria database"}, "values": {"is_altermagnet": false, "largest_spin_moment_within_a_sphere_μB": 0.81}, "ground_state": {"method": "r²SCAN", "program": "dft", "energy_above_hull_meV_per_atom": 57, "magnetic_order": "antiferromagnetic", "kind_of_order_is_decided_in_this_method": false}, "notes_on_the_results": {"notes": ["In the calculated order, spins are parallel out to 2.74 Å, and opposed in half of the Ti3–Ti4 pairs at 2.83 Å and in none of the Ti2–Ti2 pairs at 2.86 Å. An element's sites are numbered as they come in the structure. The real crystal's pattern can be another.", "It isn't an altermagnet, since a translation takes one spin's atoms to the other's, which makes the two spins' bands the same at every k-point. None of the orders that were searched is one.", "The remaining notes are on the crystal's structure and ground state.", "The magnetic order is undecided, since the lowest states are too close to rank with confidence."]}}